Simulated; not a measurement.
{"material": "amorphous Zr₇₆Hf₁₄Ta₁₀ oxide", "nominal_atomic_percent": {"Hf": 4.59, "O": 67.21, "Ta": 3.28, "Zr": 24.92}, "how_its_cells_were_made": "The learned potential PET-MAD-S 1.6 cooled 6 melts of about 100 atoms (starting temperature 3800 to 4200 K) at 83 to 93 K/ps, with its pressure corrected to DFT's, to 45% of their starting temperature, and then to 300 K in a few ps. VASP, in r²SCAN+rVV10 without spin, then relaxed each glass's atoms and volume at 0 K. Springs kept the hot anions from pairing. So fast a quench leaves more disorder than a real glass has, and the composition may really crystallise or unmix.", "cell": "Number 1 of 6. One cell's values scatter about the glass's.", "atoms_in_the_cell": {"Hf": 4, "O": 68, "Ta": 4, "Zr": 25}, "structure": {"method": "A learned potential's quench, last relaxed in r²SCAN+rVV10 by our DFT code.", "cubic_cell_side_angstrom": 10.844, "positions_angstrom": {"Hf": [[4.16, 0.75, 3.18], [9.78, 7.13, 2.09], [4.09, 7.27, 5.1], [7.01, 5.88, 3.57]], "O": [[7.83, 9.7, 4.77], [4.28, 3.9, 2.89], [7.35, 3.91, 4.1], [1.9, 7.95, 9.11], [1.9, 4.62, 2.14], [9.9, 8.77, 0.11], [5.85, 5.54, 1.74], [5.17, 10.02, 5.06], [2.52, 10.38, 7.24], [10.7, 3.14, 3.84], [4.6, 7.26, 10.43], [3.01, 10.05, 10.58], [8.06, 9.96, 2.14], [0.01, 4.71, 9.23], [2.47, 8.51, 4.97], [10.02, 7.24, 8.55], [10.53, 2.16, 8.88], [2.69, 4.5, 8.24], [10.64, 9.95, 8.58], [2.89, 5.62, 4.85], [0.79, 0.42, 0.07], [7.99, 6.42, 5.28], [5.91, 1.33, 0.04], [3.56, 6.85, 2.27], [5.62, 7.64, 6.48], [6.12, 1.13, 6.84], [7.49, 4.87, 10.62], [0.02, 8.18, 6.06], [10.09, 3.45, 0.94], [5.89, 3.81, 6.55], [5.68, 7.58, 3.8], [3.46, 9.71, 2.71], [6.43, 2.89, 9.03], [5.4, 5.54, 4.99], [8.64, 2.27, 6.74], [7.73, 7.4, 2.22], [0.2, 5.11, 6.21], [4.59, 3.93, 0.02], [4.08, 1.56, 8.99], [3.34, 1.58, 1.62], [5.16, 1.98, 4.53], [0.56, 6.71, 3.32], [3.64, 2.57, 6.61], [8.02, 8.11, 7.33], [3.16, 7.18, 7.05], [2.86, 0.66, 4.78], [10.15, 8.8, 3.17], [8.3, 1.55, 3.99], [7.8, 7.35, 9.96], [7.36, 10.14, 10.36], [7.32, 2.64, 1.55], [8.5, 1.5, 10.27], [5.15, 5.5, 8.36], [10.3, 0.29, 5.47], [8.32, 5.34, 7.71], [10.32, 6.13, 0.45], [8.09, 10.61, 7.89], [2.63, 5.61, 10.75], [1.53, 8.45, 1.32], [5.36, 10.03, 8.02], [2.24, 3.25, 4.55], [9.01, 5.33, 2.82], [9.43, 1.11, 1.71], [0.77, 2.07, 6.67], [5.66, 8.77, 1.33], [1.46, 2.79, 10.57], [0.71, 0.05, 3.3], [5.97, 0.34, 2.42]], "Ta": [[3.79, 5.13, 1.59], [7.51, 0.57, 1.03], [6.38, 3.36, 0.03], [10.35, 1.85, 10.77]], "Zr": [[6.53, 5.83, 6.82], [7.12, 2.34, 5.48], [1.05, 1.58, 4.72], [0.86, 9.27, 10.34], [6.68, 9.44, 6.53], [1.7, 8.62, 7.06], [9.44, 10.66, 3.6], [9.88, 0.89, 7.35], [8.92, 3.22, 2.84], [1.37, 8.91, 3.32], [2.85, 1.23, 10.63], [1.09, 4.93, 4.17], [4.56, 3.43, 8.17], [8.81, 8.98, 9.13], [6.39, 0.67, 8.94], [4.19, 3.8, 4.91], [4.09, 0.52, 6.46], [6.45, 7.1, 0.53], [3.66, 8.6, 1.01], [9.58, 6.81, 6.56], [3.38, 6.43, 8.95], [0.91, 4.68, 0.35], [0.86, 3.81, 7.67], [9.08, 5.72, 9.55], [6.44, 9.33, 3.27]]}}, "density": {"method": "The volume that VASP's r²SCAN+rVV10 gave after the learned potential's quench.", "known_error": "It was 4% from the measured density (root mean square) in 45 oxide glasses and dense films.", "g_per_cm3": 6.26}, "thermal_conductivity": {"method": "Calculated by the harmonic theory of Allen and Feldman, in r²SCAN+rVV10 without spin, by our plane-wave PAW DFT code. That relaxed the cell's atoms again at its volume, to 0.003 eV/Å, and found its force constants by perturbation theory, at 500 eV and Γ. They were interpolated to 4×4×4 wavevectors, with the long-ranged forces of the Born charges. A mode's diffusivity sums its couplings to the others by the heat flux, and we gave that sum's delta function a Gaussian's standard deviation of 1.1 meV, which is four spacings of the lower half of the modes. The modes have Bose–Einstein statistics, and the structure is frozen at every temperature. Anharmonicity, the long free paths of sound waves, any electrons' heat and a film's interfaces are left out.", "known_error": "It usually reads low, and it failed its check on films. For about 55 bulk oxide glasses at room temperature, it gave a median 0.8 of the measured value, and 0.65 to 1.1 for eight in ten. About a quarter of those were measured as diffusivities, which we multiplied by our own heat capacities. For 19 oxide and nitride films the median was 0.8 too, but that range was 0.5 to 1.6, and it predicted the changes between one laboratory's films no better than assuming none. In–Zn and In–Ga–Zn oxides read 0.45 to 0.75, and no oxide of Hf or Zr could be checked. Other temperatures are nearly unchecked, and the cold values can be much lower still, as Si₃N₄'s was at 100 K.", "at_300_k_w_per_m_k": 0.932, "along_x_y_and_z_at_300_k_w_per_m_k": [0.978, 0.899, 0.92], "by_temperature_w_per_m_k": {"100 K": 0.44, "150 K": 0.628, "200 K": 0.765, "250 K": 0.863, "300 K": 0.932, "400 K": 1.02, "500 K": 1.07, "600 K": 1.1}}, "dielectric_response": {"method": "Perturbation theory in r²SCAN+rVV10 by our DFT code, on a shifted 2×2×2 mesh, with the ions' part from the harmonic modes at Γ. One soft mode can dominate that part in a cell.", "known_error": "These weren't themselves checked against measurements. In 356 oxide cells both constants were a median 2% above those of a method in VASP, whose static constant erred by about 25% against measured oxides. That one was 1.6 to 1.8 times too high for five of nine films with much La or Zr, and only 0.4 to 0.6 of the four highest measured constants, those of Nb₂O₅, SrTa₂O₆, LaLuO₃ and a bismuth borate.", "electronic_dielectric_constant": 4.62, "static_dielectric_constant": 22.3, "mean_born_charges_e": {"Hf": 5.33, "O": -2.57, "Ta": 5.75, "Zr": 5.22}}, "run_times": ["r²SCAN+rVV10 relaxation, perturbation theory with a field and Allen–Feldman sums in our DFT code (101 atoms): 598 s on 16 vCPUs (AMD EPYC)."]}